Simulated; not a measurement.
{"formula": "Ca6AsP2N", "space_group": "P2_1/c", "property": "elastic stiffness", "method": {"name": "r²SCAN, from the stresses under strains of about 1% with the atoms relaxed, at 0 K", "program": "dft", "known_error": "In our tests of r²SCAN on semiconductors and insulators without moments, the bulk modulus was typically 6% from the measured one (167 crystals), and the shear modulus 4%, mostly too high (57)."}, "notes": ["The constants are the independent ones, in Voigt's notation, with x along a and y in the plane of a and b.", "The first three moduli are a polycrystal's, as Hill's means of Reuss's and Voigt's bounds, and they give the sound speeds and the Debye temperature. The hydrostatic bulk modulus is a single crystal's, in the limit of zero pressure. The minimum conductivity is Cahill's estimate of what vibrations alone would carry in the same solid fully disordered, at high temperature, and isn't the crystal's.", "An elastically stable crystal can still have unstable vibrations.", "The remaining notes are on the crystal's structure and ground state.", "The gap in r²SCAN is typically 20 to 30% too narrow, by our tests."], "values": {"bulk_modulus_GPa": 52.3, "shear_modulus_GPa": 25.8, "young_modulus_GPa": 66.5, "poisson_ratio": 0.29, "elastically_stable": true, "elastic_constants_GPa": {"C11": 86.7, "C12": 40.3, "C13": 31.7, "C22": 103, "C23": 31.5, "C33": 78.4, "C44": 31.4, "C55": 21.5, "C66": 29.5, "C15": -1.4, "C25": -11.6, "C35": 10.2, "C46": -4.4}, "density_g_per_cm3": 2.63, "hydrostatic_bulk_modulus_GPa": 51.7, "bulk_modulus_bounds_GPa": [51.7, 52.8], "shear_modulus_bounds_GPa": [24.2, 27.5], "universal_anisotropy_index": 0.71, "bulk_over_shear_modulus": 2.02, "young_moduli_along_x_y_z_GPa": [65.5, 71.0, 55.2], "linear_compressibilities_along_x_y_z_per_TPa": [6.3, 4.46, 8.58], "longitudinal_sound_speed_km_per_s": 5.74, "transverse_sound_speed_km_per_s": 3.13, "mean_sound_speed_km_per_s": 3.49, "debye_temperature_K": 357, "minimum_lattice_thermal_conductivity_W_per_m_K": 0.79}, "structure": {"cell": {"a": 6.863, "b": 7.298, "c": 11.998, "beta": 124.81}, "sites": [["Ca", "4e", 0.1522, 0.1737, 0.4415], ["Ca", "4e", 0.2574, 0.7115, 0.4283], ["Ca", "4e", 0.3974, 0.063, 0.27], ["As", "2a", 0, 0, 0], ["P", "4e", 0.2251, 0.0701, 0.7463], ["N", "2d", 0.5, 0, 0.5]], "relaxed_in": "r²SCAN", "starting_structure": "a calculated one from the Alexandria database"}, "ground_state": {"method": "r²SCAN", "program": "dft", "energy_above_hull_meV_per_atom": 94, "magnetic_order": "none"}, "run_times": {"this_property": ["r²SCAN relaxation in a fixed cell for the elastic constants, 9 runs (20 atoms, 36 k-points): from 6 s (1 step) to 44 s (5 steps) on 16 vCPUs, summing to 2.8 min."]}}